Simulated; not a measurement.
{"formula": "C8H9N3S", "space_group": "P2_1", "property": "spin–orbit splittings at the band edges", "method": {"name": "r²SCAN with spin–orbit coupling", "program": "dft", "known_error": "In our tests on 11 semiconductors with no atom heavier than tellurium, r²SCAN's split-off energies were typically 5% under the measured ones (in Carrier and Wei, arXiv:cond-mat/0403409), while its gaps are usually too narrow, and its spin splittings have had only one test against measurement (Sakano et al., arXiv:1205.3005)."}, "notes": ["The bands, and so the gap, were made self-consistent with spin–orbit coupling, with no atom moved.", "Coordinates of k are in the reciprocal axes of the conventional cell.", "The remaining notes are on the crystal's structure and ground state.", "In a crystal of molecules, the gap in r²SCAN+rVV10 was typically 35 to 45% narrower than by G₀W₀ in our tests."], "values": {"r²SCAN_gap_without_the_coupling_eV": 3.72, "r²SCAN_gap_with_the_coupling_eV": 3.72, "valence_top_at": "zone-boundary point k = (0, 0, 0.5)", "conduction_bottom_at": "near k = (0.24, 0.38, −0.28)", "valence_spin_splitting_meV": 0, "valence_spin_splitting_coefficient_α_eV_Å": "under 0.05", "conduction_spin_splitting_meV": 1}, "structure": {"cell": {"a": 3.831, "b": 7.248, "c": 13.902, "beta": 92.13}, "sites": [["C", "2a", 0.0228, 0, 0.1353], ["C", "2a", 0.0583, 0.0703, 0.228], ["C", "2a", 0.0584, 0.7488, 0.7488], ["C", "2a", 0.1314, 0.6125, 0.935], ["C", "2a", 0.149, 0.1667, 0.3948], ["C", "2a", 0.2172, 0.8609, 0.82], ["C", "2a", 0.2502, 0.7888, 0.9126], ["C", "2a", 0.3484, 0.0492, 0.7955], ["H", "2a", 0.1151, 0.8631, 0.1182], ["H", "2a", 0.1579, 0.5619, 1.0083], ["H", "2a", 0.1536, 0.1285, 0.7535], ["H", "2a", 0.2769, 0.305, 0.5152], ["H", "2a", 0.3115, 0.5952, 0.4528], ["H", "2a", 0.3747, 0.8724, 0.9687], ["H", "2a", 0.3442, 0.9775, 0.5863], ["H", "2a", 0.4189, 0.127, 0.8606], ["H", "2a", 0.421, 0.5397, 0.2484], ["N", "2a", 0.0032, 0.8, 0.6537], ["N", "2a", 0.2239, 0.1741, 0.4913], ["N", "2a", 0.4541, 0.0367, 0.528], ["S", "2a", 0.2437, 0.9658, 0.3305]], "relaxed_in": "r²SCAN+rVV10", "starting_structure": "a measured one from the Crystallography Open Database"}, "ground_state": {"method": "r²SCAN+rVV10", "program": "dft", "energy_above_hull_meV_per_atom": 202, "magnetic_order": "none"}, "notes_on_the_results": {"notes": ["Without the coupling, neither edge is a threefold level that lies clear of the other bands, so no split-off energy is given.", "Spins at the valence edge: the band's two branches lie within 1 meV of each other. Near the zone-boundary point k = (0, 0, 0.5) they have no splitting that is linear in k, or one with a coefficient under 0.05 eV Å.", "Spins at the conduction edge: the band's two branches lie 1.2 meV apart. The edge is a valley away from the k-points at which time reversal makes them meet, so it has no linear coefficient."]}, "run_times": {"this_property": ["r²SCAN single point (42 atoms, 24 k-points): 10 s on 4 vCPUs (AMD EPYC).", "r²SCAN single point (42 atoms, 112 k-points): 10 s on 16 vCPUs (AMD EPYC).", "r²SCAN single point with band energies, 2 runs (42 atoms, 24 k-points): 10 s (bands at 20 k-points) and 18 s (bands at 47 k-points) on 16 vCPUs (Intel Xeon).", "r²SCAN+SOC single point with band energies (42 atoms, 24 k-points, with a search for the band edges over many further k-points): 3.5 min on 16 vCPUs (Intel Xeon).", "Together these used 68 vCPU-minutes."]}}